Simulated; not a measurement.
{"formula": "NbPd2Pt9", "space_group": "P4/mmm", "property": "relaxed structure and formation energy", "method": {"name": "r²SCAN", "program": "dft", "known_error": "On alloys and other crystals with few anions or none in our tests, it missed measured formation enthalpies by 0.05 eV per atom and volumes by 1.5% on average. Its competing phases and elements may have used any of our builds. Put on one zero, their energies agreed within 0.13 meV per atom in nine of ten, but about one magnetic run in fifty ended in another state."}, "notes": ["A learned potential took the relaxation's first steps, and DFT finished it. No distortion of lower symmetry was looked for, except any that an order of spins or orbitals brings, so the crystal may be unstable against one.", "The values with spin–orbit coupling rest on a further run, with no atom moved. All the others leave it out.", "The hull is built from a list of measured and predicted phases of these elements, in the same method. Most of those were relaxed by a learned potential and then loosely by DFT, which in a few left the potential's cell as it was.", "In our tests the cohesive energies of 22 transition metals missed by 0.4 eV per atom on average, and a compound carries its elements' errors in proportion.", "The states at the Fermi level are averaged over about 0.1 eV.", "A label such as Pt1 counts that element's sites, in the structure's order.", "The formation energy is relative to bcc Nb, fcc Pd (ferromagnetic in r²SCAN, unlike the real metal; the moments lower that metal by about 10 meV per Pd atom) and fcc Pt.", "Our list of phases has no other structure of this formula, so none was compared."], "values": {"formation_energy_eV_per_atom": -0.287, "energy_above_hull_meV_per_atom": 32, "cohesive_energy_eV_per_atom": 5.77, "band_gap_eV": 0.0, "states_at_fermi_level_per_eV_per_atom": 1.12, "unenhanced_sommerfeld_coefficient_mJ_per_K2_per_mol_of_atoms": 2.63, "density_g_per_cm3": 18.6, "volume_Å3_per_atom": 15.34, "magnetic_order": "none", "formation_energy_with_spin_orbit_eV_per_atom": -0.28, "band_gap_with_spin_orbit_eV": 0.0, "states_at_fermi_level_with_spin_orbit_per_eV_per_atom": 1.05, "dimensions_of_bonding": 3, "is_polar": false, "nearest_neighbours_Å": {"Nb–Pt": 2.76, "Pt–Pt": 2.76, "Pd–Pt": 2.77}, "neighbours": {"Nb": "12 Pt (8 at 2.76 and 4 at 2.79 Å) [cuboctahedron]", "Pd": "12 Pt (4 at 2.77, 4 at 2.79 and 4 at 2.84 Å) [cuboctahedron]", "Pt1": "8 Pt at 2.76 Å and 4 Nb at 2.79 Å [cuboctahedron]", "Pt2": "4 Pd at 2.77 Å and 8 Pt (4 at 2.79 and 4 at 2.80 Å) [cuboctahedron]", "Pt3": "4 Pd at 2.79 Å and 8 Pt at 2.80 Å [cuboctahedron]", "Pt4": "2 Nb at 2.76 Å, 8 Pt (2 at 2.76, 4 at 2.79 and 2 at 2.80 Å) and 2 Pd at 2.84 Å [cuboctahedron]"}, "shortest_distances_of_other_pairs_Å": {"Pd–Pd": 3.89, "Nb–Nb": 3.95, "Nb–Pd": 3.96}, "lowest_mixture_of_other_formulas": [{"formula": "NbPt8", "space_group": "I4/mmm", "share_of_atoms": 0.75, "formation_energy_eV_per_atom": -0.415, "structure_is_by_analogy": true}, {"formula": "Pd5Pt3", "space_group": "R-3m", "share_of_atoms": 0.167, "formation_energy_eV_per_atom": -0.035, "structure_is_from": "Alexandria"}, {"formula": "Pd3Pt", "space_group": "Cmmm", "share_of_atoms": 0.083, "formation_energy_eV_per_atom": -0.026, "structure_is_by_analogy": true}], "energy_above_that_mixture_meV_per_atom": 32}, "structure": {"cell": {"a": 3.948, "c": 11.805}, "sites": [["Nb", "1a", 0, 0, 0], ["Pd", "2g", 0, 0, 0.3353], ["Pt", "1c", 0.5, 0.5, 0], ["Pt", "2e", 0, 0.5, 0.5], ["Pt", "2h", 0.5, 0.5, 0.3317], ["Pt", "4i", 0, 0.5, 0.1629]], "relaxed_in": "r²SCAN", "before_relaxation": {"source": "a calculated one from the Alexandria database", "space_group": "P4/mmm", "cell": {"a": 3.979, "c": 11.915}, "sites": [["Nb", "1a", 0, 0, 0], ["Pd", "2g", 0, 0, 0.3351], ["Pt", "1c", 0.5, 0.5, 0], ["Pt", "2e", 0, 0.5, 0.5], ["Pt", "2h", 0.5, 0.5, 0.3317], ["Pt", "4i", 0, 0.5, 0.1629]]}}, "notes_on_the_results": {"notes": ["No lower state came from starting with parallel or opposed spins. The first, coarse run had moments, which died in the relaxation."]}, "run_times": {"relaxation_and_ground_state": ["The learned potential PET-MAD, first guess at the structure, which DFT may not use (12 atoms): 10 s on 4 vCPUs (Intel Xeon).", "r²SCAN single point, 17 runs (12 atoms): from 11 s (196 k-points, light settings) to 34 s (486 k-points) on 4 vCPUs (Intel Xeon), summing to 7.7 min.", "r²SCAN single point, 5 runs (spin-polarised, light settings): from 8 s to 26 s (both of those: 12 atoms, 243 k-points) on 16 vCPUs, summing to 88 s.", "r²SCAN relaxation, 3 runs (12 atoms, 4 steps): from 11 s to 17 s (both of those: 196 k-points, spin-polarised) on 16 vCPUs (AMD EPYC), summing to 39 s.", "r²SCAN single point with band energies (12 atoms, 256 k-points, bands at 126 k-points): 10 s on 16 vCPUs (AMD EPYC).", "r²SCAN single point with density of states (12 atoms, 128 k-points, 1,024-point k-mesh for the density of states): 11 s on 16 vCPUs (AMD EPYC).", "r²SCAN+SOC single point with density of states (12 atoms, 128 k-points, 1,024-point k-mesh for the density of states): 34 s on 16 vCPUs (Intel Xeon).", "Together these used 80 vCPU-minutes."]}}